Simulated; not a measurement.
{"formula": "InGa3O6", "space_group": "P-1", "property": "point defect", "of": {"defect": "N on O's site", "site": ["O", "2i", 0.4555, 0.3527, 0.9321]}, "method": {"name": "HSE06 supercell at one k-point, with the atoms held where r²SCAN left them after a search in PBEsol, and corrected for its size", "program": "VASP 6.6.1, with our DFT code for the band gap and the permittivities, and pydefect 0.10.1 for the correction", "known_error": "Only two deep acceptors' levels were checked, which were 0.06 and 0.13 eV deeper than measured."}, "notes": ["Each charge's spin was chosen in PBEsol, at a k-point that splits degenerate levels, so a higher one may be the true one. Only the nearest neighbours are listed, so longer bonds may be left out.", "The remaining notes are on the crystal's structure and ground state.", "The gap in r²SCAN is typically 20 to 30% too narrow, by our tests."], "caution": "Some of these results are doubtful; see the notes after them.", "structure": {"cell": {"a": 6.289, "b": 6.498, "c": 6.677, "alpha": 72, "beta": 61.95, "gamma": 75.79}, "sites": [["In", "2i", 0.0768, 0.3118, 0.195], ["Ga", "2i", 0.1081, 0.1729, 0.7089], ["Ga", "2i", 0.4052, 0.8117, 0.2941], ["Ga", "2i", 0.4222, 0.6883, 0.8169], ["O", "2i", 0.0628, 0.6664, 0.0614], ["O", "2i", 0.1295, 0.9665, 0.2635], ["O", "2i", 0.2392, 0.3233, 0.4042], ["O", "2i", 0.3013, 0.6778, 0.6035], ["O", "2i", 0.3683, 0.0101, 0.7688], ["O", "2i", 0.4555, 0.3527, 0.9321]], "relaxed_in": "r²SCAN", "starting_structure": "an ordered model of a disordered alloy, made by putting other elements into a structure from the Materials Project or the Crystallography Open Database and relaxing it with the learned potential PET-OMat"}, "values": {"host_band_gap_eV": 3.76, "stable_charges": [1, 0, -1], "transition_levels": [{"charges": "+1/0", "above_valence_band_eV": 0.99, "below_conduction_band_eV": 2.77}, {"charges": "0/-1", "above_valence_band_eV": 1.76, "below_conduction_band_eV": 2.0}]}, "ground_state": {"method": "r²SCAN", "program": "our DFT code", "energy_above_hull_meV_per_atom": 12, "magnetic_order": "none"}, "notes_on_the_results": {"notes": ["Charges from +1 to −1 were calculated, in a supercell of 80 atoms whose images lie 9.7 Å apart. There, at one mean-value k-point, away from Γ, VASP relaxed nine defect structures with PBEsol, and then, with r²SCAN, the best at each charge that the defect held. A relaxation stops, often at its first step in the second functional, once it is predicted to gain under 4 meV more in the first or 8 meV in the second, and that gain is counted. One that runs out of steps may have up to 50 meV left. The size correction (after Kumagai and Oba) uses a static permittivity of 9.4 to 12.1 by axis. Of three sites it is on the one that is lowest at a charge of −1, by 0.05 and 0.45 eV in PBEsol. Its other charges were started only there, and on another site its levels may differ. Of the six sites that O has, only three were calculated.", "VASP then ran HSE06 on three of the defect's structures and on the perfect cell, with the atoms held. Those are the states that were stable in r²SCAN or might become so, and the hybrid hasn't tested any other charge. The valence-band top is the perfect cell's highest level, moved by r²SCAN's step from its k-point to the true top, and the gap of 3.8 eV is HSE06's by our DFT code.", "As the Fermi level rises through the gap, the defect's charge goes from +1 to 0, then −1. (+1/0) lies 0.99 eV above the valence-band top and 2.77 eV below the conduction-band bottom. (0/−1) lies 1.76 eV above the valence-band top and 2.00 eV below the conduction-band bottom.", "Counting from the valence-band top, the study from r²SCAN's energies, in the same gap, has (+1/0) at 1.07 eV; (0/−1) at 1.88 eV.", "At a charge of −1, it has 3 Ga at 1.85 to 1.97 Å and 1 In at 2.14 Å, where O had 3 Ga at 1.87 to 2.08 Å and 1 In at 2.22 Å. At a charge of 0, with one unpaired electron and 68% of the atoms' spin on one N, it has 3 Ga at 1.90 to 2.04 Å and 1 In at 2.32 Å, where O had 3 Ga at 1.87 to 2.08 Å and 1 In at 2.22 Å. At a charge of +1, with two unpaired electrons and 72% of the atoms' spin on one N, it has 3 Ga at 1.92 to 2.26 Å and 1 In at 2.43 Å, where O had 3 Ga at 1.87 to 2.08 Å and 1 In at 2.22 Å.", "HSE06 often makes so wide a gap too narrow, by a few tenths of an eV or, in the widest, by over 2 eV, so levels may lie further from one edge or both than is given, and one just inside the true gap may be missed."]}, "run_times": {"this_property": ["Our DFT code, r²SCAN single point (20 atoms, 48 k-points): 10 s on 4 vCPUs (AMD EPYC).", "Our DFT code, HSE06 single point with band energies (20 atoms, 48 k-points, bands at 3 k-points): 2.9 min on 16 vCPUs (AMD EPYC).", "Our DFT code, r²SCAN single point with band energies (20 atoms, 100 k-points, bands at 4 k-points): 9 s on 16 vCPUs (AMD EPYC).", "Our DFT code, r²SCAN DFPT Γ-point phonons, permittivity and Born charges with their ground state (20 atoms, 80 k-points, 80-point k-mesh for the density and further k-points of its own for the field's response): 2.5 min on 16 vCPUs (AMD EPYC).", "pydefect, finite-size charge corrections, 11 runs: 2 to 3 s each on 4 vCPUs, summing to 25 s.", "Its runs, timed or not, include those on the perfect crystal, and the semilocal search for the defect's structures."]}}